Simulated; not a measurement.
{"formula": "MgNi3Si2", "space_group": "P6/mmm", "property": "Bader charges", "method": {"name": "r²SCAN, with Bader's analysis of the density", "program": "our DFT code", "known_error": "In our tests on over 100 crystals, our DFT code's and VASP's mean charges of an element differed by 0.01 e in the median, and by about 0.3 e at most, in perchlorates, where our DFT code's match a calculation with all the electrons."}, "notes": ["A Bader charge is not an oxidation state: in a salt it's usually smaller, and in an alloy it also counts how the atoms share the space.", "Our own script averages the atoms' charges, and gives any maximum of the density on a bond between two like atoms of a non-metal or metalloid to those atoms.", "Electrons between the atoms, as in an electride, count as an atom's unless the density has a maximum there."], "caution": "The crystal's structure or ground state is in some doubt; see the notes after the results.", "structure": {"cell": {"a": 4.96, "c": 3.598}, "sites": [["Mg", "1a", 0, 0, 0], ["Ni", "3g", 0.5, 0, 0.5], ["Si", "2c", "1/3", "2/3", 0]], "relaxed_in": "r²SCAN", "starting_structure": "a calculated one from the Alexandria database"}, "values": {"mean_charges_e": {"Mg": 1.66, "Ni": -0.61, "Si": 0.09}, "mean_basin_volumes_Å3": {"Mg": 6.0, "Ni": 14.4, "Si": 13.7}}, "ground_state": {"method": "r²SCAN", "program": "our DFT code", "energy_above_hull_meV_per_atom": 34, "magnetic_order": "ferromagnetic", "kind_of_order_is_decided_in_this_method": false}, "notes_on_the_results": {"notes": ["The remaining notes are on the crystal's structure and ground state.", "Another structure of this formula, one from Alexandria in space group P6_3/mmc, lies 10 meV per atom below the crystal.", "The magnetic order is undecided, since the lowest states are too close to rank with confidence. DFT often gives a metal weak moments that the real one lacks, so this one's may not be real."]}, "run_times": {"this_property": ["Our DFT code, r²SCAN single point with Bader charges (6 atoms, 1,400 k-points, spin-polarised): 54 s on 4 vCPUs (AMD EPYC)."]}}